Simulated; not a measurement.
{"fragment": "C2H2", "formula": "C2H2", "face": "NiAl(100)", "about": "Part of a network of reactions for the thermal atomic layer deposition of NiAl on itself. The slab was cut from the crystal at rev-vdW-DF2's lattice (a = 2.881 Å), and is 8.6 Å thick, with its lowest 57% of atoms held and Al outermost. In rev-vdW-DF2 its surface energy is 26% above that of the lowest face that was tried, (110), at chemical potentials midway between those of the film's equilibria with its two neighbouring solids. In rev-vdW-DF2's tests of this slab with Cl, CO and an adatom, a finer k-mesh than the energies' moved an energy of adsorption by up to 0.02 eV (1.4%), a wider cell (where the site was the same) by 0.007 eV (0.4%), and more held layers by 0.03 eV (1.9%), where the percentages are of those energies' mean size.", "method": "Plane-wave PAW DFT. rev-vdW-DF2 made the structures and vibrations, from starts that learned potentials proposed, and r²SCAN+rVV10, optB88-vdW and RPBE are single points on those structures. optB88-vdW is close kin to rev-vdW-DF2, so their agreement shows little, and RPBE has no dispersion, so it binds large fragments too weakly. A star marks what is adsorbed. Each fragment is alone in its cell on a clean face, where a film that grows is crowded and rough. Energies are electronic, with no zero-point energy unless they say so. The slab is Al48Ni36, with its lowest 48 atoms held, in a cell of 1.00 nm² by 25 Å, with a dipole correction. Its k-mesh is 2×2 shifted for structures and 3×3 shifted for energies, which are extrapolated from a Gaussian smearing of 0.2 eV. Each energy had a search for lower electronic states. rev-vdW-DF2's also tested for a magnet, and the other methods have spin only where it found one. Free molecules and solids were relaxed in rev-vdW-DF2 too, in cells and meshes of their own, and each method has one cutoff for them and the slab. Atoms count as bonded within 1.22 times the sum of their covalent radii plus 0.1 Å, and hollows of different stacking aren't told apart. Wavenumbers are with the slab held still, so by the reduced mass the stretch of a bond to one of its atoms is too low, by up to about half where that atom is much the lighter.", "search": "The learned potential PET-MAD relaxed 40 starts, which were made by docking it at random sites. It then tried 16 changes to the lowest. Another learned potential relaxed 96 more starts. DFT relaxed 2 of the proposed structures.", "known_errors": ["Against 9 binding energies of H, O and small molecules on Ru, Rh and Ir, derived from measurements, the mean absolute error was 0.33 eV (29% of the mean size) in rev-vdW-DF2, 0.49 (43%) in r²SCAN+rVV10, 0.33 (29%) in optB88-vdW and 0.29 (25%) in RPBE. In rev-vdW-DF2, all of them were too strong. RPBE's error is mostly that of NH₃ and two alkanes, which it binds too weakly or not at all. In rev-vdW-DF2, 7 differences between them of over 0.2 eV (0.61 on average) were 25% off, and 100% had the right sign. So rev-vdW-DF2 missed our pass mark (0.2 eV and 25%, with differences under 50% off and 85% right in sign). Trends between faces are barely tested. No measured case had a halogen, a precursor or a large ligand, or was on Mo or a compound.", "A random 75 early fragments were searched again, about three times as hard and from another seed. In rev-vdW-DF2 that found a state over 0.1 eV lower (3% of a mean formation energy) in 6 of them, by at most 0.8 eV. The larger ones among them had had about 50 to 65 starts on PET-MAD, where later ones have 112."], "adsorption_energy_eV": {"reaction": "C2H2(g) → C2H2*", "rev-vdW-DF2": -3.11, "r²SCAN+rVV10": -3.21, "optB88-vdW": -3.15, "RPBE": -2.53, "range": "0.68 eV, 23% of their mean size (0.10 eV without RPBE)", "signs": "agree"}, "formation_energy_eV": {"reaction": "2 CH4(g) → C2H2* + 3 H2(g)", "rev-vdW-DF2": 1.4, "r²SCAN+rVV10": 1.7, "optB88-vdW": 1.28, "RPBE": 2.0, "range": "0.72 eV, 45% of their mean size (0.42 eV without RPBE)", "signs": "agree"}, "desorption": {"about": "Whole, by detailed balance with an ideal gas, assuming that every collision sticks with no barrier, on 15 sites a nm². It may react sooner. The adsorbate's atoms vibrate harmonically on a rigid slab, with imaginary modes and those under 50 cm⁻¹ raised to that, which understates the entropy of what is loosely bound.", "°C": [200, 300, 400], "rev-vdW-DF2_zero_point_change_on_adsorbing_eV": 0.05, "free_energy_of_adsorption_at_10_Pa_eV": {"rev-vdW-DF2": [-1.87, -1.61, -1.35], "r²SCAN+rVV10": [-1.97, -1.71, -1.45], "optB88-vdW": [-1.91, -1.65, -1.4], "RPBE": [-1.3, -1.04, -0.78]}, "log10_rate_constant_per_s": {"rev-vdW-DF2": [-15.7, -10.0, -6.0], "r²SCAN+rVV10": [-16.8, -10.9, -6.8], "optB88-vdW": [-16.2, -10.4, -6.3], "RPBE": [-9.6, -5.0, -1.7], "range": [7.2, 5.9, 5.1], "range_without_RPBE": [1.1, 0.9, 0.8]}}, "in_rev-vdW-DF2": {"bonded": "C to 2 Al (×2)", "bonds_to_the_slab_Å": {"C1–Al(s)": [2.05, 2.05], "C3–Al(s)": [2.05, 2.05]}, "own_bonds_Å": {"C1–H2": 1.1, "C1–C3": 1.52, "C3–H4": 1.1}, "bader_charge_e": -2.41, "bader_charges_e": {"C1": -1.22, "H2": 0.01, "C3": -1.22, "H4": 0.01}, "work_function_eV": {"clean": 4.22, "with_it": 4.24}, "largest_move_of_a_slab_atom_Å": 0.26, "wavenumbers_cm-1": "271 342 399 415 536 673 721 880 986 1151 2952 2970", "poses_and_their_eV_above_it_on_the_structures_mesh": [["C to 2 Al (×2)", 0.0], ["C to 2 Al (×2)", 0.3]], "structure_Å": "C1 0.00 0.00 1.47; H2 -0.39 0.26 2.46; C3 1.26 -0.84 1.47; H4 1.65 -1.09 2.47; Al(s) -1.33 -0.74 0.09; Al(s) 0.17 1.51 0.09; Al(s) 1.09 -2.35 0.09; Al(s) 2.59 -0.11 0.09"}, "run_times": ["a search for a fragment's poses with the learned potential PET-MAD (88 atoms): 296 s on 16 vCPUs (Intel Xeon).", "relaxations with a learned potential, and not DFT (88 atoms): 6 s on one shared H100.", "rev-vdW-DF2 relaxation of a slab, 3 runs (84 to 88 atoms): 35 to 53 s each on 16 vCPUs (AMD EPYC, Intel Xeon).", "rev-vdW-DF2 single point on a slab, with a search for lower electronic states, 3 runs (84 to 88 atoms): 25 to 516 s each on 16 vCPUs (AMD EPYC, Intel Xeon).", "r²SCAN+rVV10 single point on a slab, with a search for lower electronic states, 2 runs (84 to 88 atoms): 212 to 214 s each on 16 vCPUs (Intel Xeon).", "optB88-vdW single point on a slab, with a search for lower electronic states, 2 runs (84 to 88 atoms): 37 to 51 s each on 16 vCPUs (AMD EPYC).", "RPBE single point on a slab, with a search for lower electronic states, 2 runs (84 to 88 atoms): 27 to 58 s each on 16 vCPUs (AMD EPYC, Intel Xeon).", "rev-vdW-DF2 force constants of an adsorbate by finite differences in the DFT code (88 atoms): 282 s on 16 vCPUs (AMD EPYC)."]}